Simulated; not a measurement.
{"formula": "LuCo3B2", "space_group": "P6/mmm", "property": "relaxed structure and ground state", "method": {"name": "BLYP", "program": "dft", "in_general": "The crystal is relaxed with density functional theory in a plane-wave PAW code, using BLYP, a GGA functional, with spin. DFT starts from a learned potential's guess (PET-MAD or PET-OMat) where that lies near the starting structure, and from the starting structure too where the guess goes far. A few collinear magnetic orders are tried wherever a moment survives, and the relaxation keeps the starting symmetry unless such an order lowers it. All this is at 0 K, for perfectly ordered crystals, without zero-point energy, spin–orbit coupling, a Hubbard U or long-range dispersion forces."}, "values": {"volume_Å3_per_atom": 11.04, "density_g_per_cm3": 9.36, "formation_energy_eV_per_atom": -0.457, "band_gap_eV": 0.0, "magnetic_order": "none"}, "structure": {"cell": {"a": 5.019, "c": 3.038}, "sites": [["Lu", "1a", 0, 0, 0], ["Co", "3g", 0.5, 0, 0.5], ["B", "2c", "1/3", "2/3", 0]], "relaxed_in": "BLYP", "starting_structure": "a measured one from the Crystallography Open Database", "before_relaxation": {"space_group": "P6/mmm", "cell": {"a": 4.959, "c": 3.035}, "sites": [["Lu", "1a", 0, 0, 0], ["Co", "3g", 0.5, 0, 0.5], ["B", "2c", "1/3", "2/3", 0]]}}, "measured": ["Measured at an unlisted temperature: a = 4.959 Å and c = 3.035 Å (Dopovidi Akademii Nauk Ukrains'koi RSR, Seriya A: Fiziko-Tekhnichni ta Matematichni Nauki, page 939, 1969; COD 1510620). The relaxed volume is 2.5% larger."], "notes_on_the_results": {"notes": ["Relaxed LuCo₃B₂: space group P6/mmm, 6 atoms in the primitive cell, 11.04 Å³ per atom, 9.36 g/cm³", "Neighbours: Lu has 6 B at 2.90 Å, 12 Co at 2.93 Å and 2 Lu at 3.04 Å. Co has 4 B at 2.10 Å, 4 Co at 2.51 Å and 4 Lu at 2.93 Å. B has 6 Co at 2.10 Å and 3 Lu at 2.90 Å [BCo₆Lu₃ tricapped trigonal prism].", "Formation energy: −0.457 eV per atom, from hcp Lu (space group P6_3/mmc), ferromagnetic hcp Co (space group P6_3/mmc) and α-rhombohedral B (space group R-3m).", "Magnetism: no moments. No lower state came from starting with parallel or opposed spins.", "Band gap (BLYP): none, so it is a metal. The density of states at the Fermi level, averaged over about 0.1 eV, is 0.53 per eV per atom."]}, "run_times": {"this_calculation": ["BLYP single point, 12 runs: from 3 s (6 atoms, 200 k-points, spin-polarised) to 16 s (12 atoms, 288 k-points, spin-polarised, light settings) on 4 vCPUs, summing to 83 s.", "BLYP relaxation, 2 runs (6 atoms, 6 steps): 9 s (768 k-points) and 10 s (1,600 k-points) on 4 vCPUs (AMD EPYC).", "BLYP single point with band energies (6 atoms, 832 k-points, bands at 272 k-points): 7 s on 4 vCPUs (AMD EPYC).", "Together these used 7.3 vCPU-minutes."]}}